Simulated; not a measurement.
{"formula": "La2TaON3", "space_group": "Immm", "property": "refractive index and optical absorption", "method": {"name": "r²SCAN by independent particles, moved to HSE06's gap, without excitons, local fields, phonons or spin–orbit coupling", "program": "dft", "known_error": "In our tests on 54 crystals with direct gaps over 1.2 eV, it missed the refractive index measured below the gap by 3% on average, while Abbe numbers were about a quarter too high, and absorption near the edge was often only half the measured."}, "notes": ["r²SCAN misplaces the f levels of La, so the transitions from or to them are unreliable.", "The onsets share the error of HSE06's gap. In our tests on 150 semiconductors to which it gave 1 to 4 eV, HSE06 missed the measured gap by 0.3 eV on average, and was up to about 1 eV too narrow in ionic ones."], "caution": "Some of these results are doubtful; see the notes after them.", "structure": {"cell": {"a": 3.986, "b": 4.062, "c": 12.843}, "sites": [["La", "4i", 0, 0, 0.3508], ["Ta", "2a", 0, 0, 0], ["O", "2b", 0, 0.5, 0.5], ["N", "2d", 0.5, 0, 0.5], ["N", "4i", 0, 0, 0.1649]], "relaxed_in": "r²SCAN", "starting_structure": "a calculated one from the Alexandria database"}, "values": {"refractive_index_at_long_wavelengths": 2.84, "electronic_permittivity": 8.05, "refractive_index_at_589_nm": 3.25, "refractive_index_at_589_nm_by_polarisation": {"along a": 2.82, "along b": 3.37, "along c": 3.53}, "birefringence_at_long_wavelengths": 0.337, "birefringence_at_589_nm": 0.703, "abbe_number": null, "onset_of_direct_absorption_at_1_per_μm_eV": 1.91, "onset_above_band_gap_eV": 0.65, "onset_of_direct_absorption_at_10_per_μm_eV": 2.63, "direct_absorption_at_589_nm_per_μm": 4.0, "efficiency_of_an_ideal_solar_cell_0.5_μm_thick_by_direct_absorption_percent": 17.9}, "ground_state": {"method": "r²SCAN", "program": "dft", "energy_above_hull_meV_per_atom": 88, "magnetic_order": "none"}, "notes_on_the_results": {"notes": ["Every transition is moved up by 0.59 eV, which makes the least direct gap 1.26 eV, as in HSE06. That is also its band gap.", "The transition across r²SCAN's least direct gap, at Γ, is weak: its Kane energy 2|p|²/m is 0.03 eV, as a mean over polarisations (0.09 along a, 0.00 along b and 0.00 along c). The first transition at that point whose mean Kane energy is 1 eV or more lies 0.88 eV higher.", "Direct absorption that is under 1 per μm, but can still matter in a thick piece, begins at the least direct gap of 1.26 eV.", "Some polarisation reaches 1 per μm at 1.51 eV, and each has done so by 2.10 eV. But they don't all reach it at once until 2.34 eV. By axis, it is first reached at 1.51 eV along a, 1.89 eV along b and 2.10 eV along c.", "Up to 8 eV, the mean ε₂, smoothed by 0.1 eV, has peaks of 8.5 at 4.0 eV and 8.1 at 5.2 eV.", "Light of 589 nm lies above the direct gap, so the index there is the real part of a complex one, which we haven't tested and which can change fast with the wavelength. The mean index rises by 0.0760 from 656 to 486 nm, for an Abbe number of 29.6, which doesn't count, since the crystal absorbs at or near those wavelengths.", "Sunlight (AM1.5G) offers 37.0 mA/cm² above the band gap of 1.26 eV, of which a film 500 nm thick on a mirror, with no reflection at its front, absorbs 20.5. With only the radiative loss of a perfect absorber with that gap, a film's efficiency would be 17.9%.", "Spin–orbit coupling, which is left out, narrows the least direct gap by 0.05 eV, and may move the onsets by as much.", "The remaining notes are on the crystal's structure and ground state.", "The crystal lies 88 meV per atom above another structure of this formula, one from our own calculations in space group I4mm.", "At its size, the gap in r²SCAN is typically 20 to 40% too narrow, by our tests, and can be under half the real one."]}, "run_times": {"this_property": ["HSE06 single point with band energies (7 atoms, 147 k-points, bands at 6 k-points): 9 s on 16 vCPUs (AMD EPYC).", "r²SCAN single point with independent-particle optics (7 atoms, 288 k-points, 144-point k-mesh for the optics, 80 bands, k·p interpolation between the k-points): 66 s on 4 vCPUs (Intel Xeon).", "r²SCAN single point with independent-particle optics (7 atoms, 288 k-points, 1 k-point for the optics, 39 empty bands): 20 s on 4 vCPUs (Intel Xeon).", "Together these used 8.1 vCPU-minutes."]}}